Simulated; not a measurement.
{"formula": "TiNb2Ge", "space_group": "Cmcm", "property": "orbital make-up of the electronic states", "method": {"name": "r²SCAN, with Löwdin's projections of the states", "program": "our DFT code", "known_error": "In our tests on 61 crystals, our DFT code and VASP agreed within 0.05 eV on a centre and 1 point on a share nine times in ten, but another choice of orbitals often changes a share by 10 to 60% of itself, and typically moves a centre by 0.1 eV, or by 0.3 for an early metal's d and 0.7 for a metal's p."}, "notes": ["Our DFT code projects the states on free atoms' orbitals, made orthogonal by Löwdin's method, and our own script averages over energy, so counts and shares are approximate.", "A shell's centre is the mean energy of the middle 80% of its filled states, over all its element's atoms, and its marks are the means around their 10% and 90% points. Its count includes its share of the bonds, so a formally empty shell has one too.", "Energies are from the Fermi level, and states are counted down to −17 eV. A shell may have gaps between its marks, so its centre is a mean and needn't be a level. Weight in a distant band can pull a mark far out, and the centre too.", "Densities of states are of both spins, and are converged to about 5%, except beside narrow peaks and in dips. Those at the Fermi level are averaged over about 0.1 eV, so beside a steep edge they take in its tail.", "The rest of the states lies in shells that aren't named, such as most elements' outer s, or in no orbital, as between the atoms. Most metals' empty p shells aren't projected on, so their neighbours' counts and shares take in part of that weight."], "values": {"filled_shells": {"Ti 3d": {"electrons_per_atom": 2.9, "centre_eV": -1.56, "lower_mark_eV": -4.4, "upper_mark_eV": -0.3}, "Nb 4d": {"electrons_per_atom": 4.3, "centre_eV": -2.02, "lower_mark_eV": -3.9, "upper_mark_eV": -0.6}, "Ge 4s": {"electrons_per_atom": 1.4, "centre_eV": -9.11, "lower_mark_eV": -9.9, "upper_mark_eV": -5.9}, "Ge 4p": {"electrons_per_atom": 3.1, "centre_eV": -3.03, "lower_mark_eV": -4.7, "upper_mark_eV": -1.2}}, "states_at_the_fermi_level_per_eV_per_atom": 0.64, "mean_states_per_eV_per_atom_in_ranges_from_the_fermi_level": {"−1.5 to 0 eV": 0.89, "−0.3 to 0 eV": 0.71, "0 to 0.3 eV": 0.68, "0 to 1.5 eV": 0.77}, "shares_at_the_fermi_level_percent": {"Nb 4d": 45, "Ti 3d": 41, "Ge 4p": 4, "the rest": 9}, "states_at_the_fermi_level_per_eV_per_atom_of_its_element": {"Ti 3d": 1.05, "Nb 4d": 0.58, "Ge 4s": 0.008, "Ge 4p": 0.11}}, "structure": {"cell": {"a": 3.521, "b": 19.228, "c": 4.083}, "sites": [["Ti", "4c", 0, 0.1939, 0.25], ["Nb", "4c", 0, 0.5688, 0.25], ["Nb", "4c", 0, 0.9395, 0.25], ["Ge", "4c", 0, 0.3295, 0.25]], "relaxed_in": "r²SCAN", "starting_structure": "a calculated one from the Alexandria database"}, "ground_state": {"method": "r²SCAN", "program": "our DFT code", "energy_above_hull_meV_per_atom": 56, "magnetic_order": "none"}, "notes_on_the_results": {"notes": ["Within 1.5 eV of the Fermi level the density of states, per eV and atom and averaged over about 0.1 eV, is highest (1.20) at the lower end of that range. Within 1.5 eV of the Fermi level it is lowest (0.51) at +0.55 eV."]}, "run_times": {"this_property": ["Our DFT code, r²SCAN single point with density of states (8 atoms, 900 k-points, 5,776-point k-mesh for the density of states): 49 s on 16 vCPUs (AMD EPYC)."]}}